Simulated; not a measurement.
{"formula": "NaAl(CO3)(OH)2", "space_group": "Imma", "property": "large polarons", "method": {"name": "r²SCAN, by Fröhlich's model and Feynman's solution of it, from the band masses, the Born charges and the vibrations at Γ", "program": "dft", "known_error": "In our tests on six simple semiconductors and halides, the electrons' coupling lay within 20% of the value that follows from measurements in five (listed by Devreese, arXiv:cond-mat/0004497) and was half of it in CuCl (whose measured phonon we took from memory), and holes, edges of d or f bands and compounds of Pb, Bi or Po weren't tested."}, "notes": ["Masses are in electron masses, at the polar phonons' energy from each band edge, and α is the Fröhlich coupling. The model leaves out short-range forces, which can trap a carrier whatever its α.", "Here k is in the reciprocal vectors of the cell that is given.", "The remaining notes are on the crystal's structure and ground state.", "The gap in r²SCAN is typically 20 to 30% too narrow, by our tests."], "caution": "Some of these results are doubtful; see the notes after them.", "values": {"electron_frohlich_coupling": 2.84, "electron_polaron_binding_meV": 202, "electron_polaron_mass_m_e": 1.0, "hole_frohlich_coupling": 10.8, "hole_polaron_binding_meV": null, "hole_polaron_mass_m_e": null, "mean_longitudinal_polar_phonon_meV": 68}, "structure": {"cell": {"a": 5.578, "b": 6.729, "c": 10.381}, "sites": [["Na", "4a", 0, 0, 0], ["Al", "4c", 0.25, 0.25, 0.25], ["H", "8h", 0, 0.0503, 0.72], ["C", "4e", 0, 0.25, 0.4982], ["O", "4e", 0, 0.25, 0.6192], ["O", "8h", 0, 0.0676, 0.2246], ["O", "8i", 0.2018, 0.25, 0.4351]], "relaxed_in": "r²SCAN", "starting_structure": "a measured one from the Crystallography Open Database"}, "ground_state": {"method": "r²SCAN", "program": "dft", "energy_above_hull_meV_per_atom": 0, "magnetic_order": "none"}, "notes_on_the_results": {"notes": ["ε∞ is 2.35 and ε₀ is 5.55, and 1/ε∞ − 1/ε₀, as a mean over directions, is 0.246. The longitudinal polar modes that screen most lie between 20 and 198 meV. One mean stands for them only roughly.", "Electrons, at Γ: the conductivity mass is 0.57, and α uses ⟨√m⟩² = 0.57. Summed over the polar modes, α is 2.84, and with a mean phonon of 68 meV the length √(ħ/2mω) is 9.9 Å. The polaron is bound by 202 meV, and its mass is 1.0.", "Holes, at a point near k = (0, 0.01, 0.75): the conductivity mass is 7.3, and α uses ⟨√m⟩² = 7.9. Summed over the polar modes, α is 10.82, and with a mean phonon of 67 meV the length √(ħ/2mω) is 2.7 Å. The polaron is bound by 1020 meV, and its mass is 1500. By direction and band, the masses run from about 5.4 to 17 or more, so one mass stands for them only roughly. The polaron's binding and mass count as no value, since so strongly coupled a carrier may well trap itself and hop, which a large polaron's model doesn't describe."]}, "run_times": {"this_property": ["r²SCAN DFPT Γ-point phonons, permittivity and Born charges with their ground state (20 atoms, 48 k-points, further k-points of its own for the field's response): 23 s on 16 vCPUs (Intel Xeon).", "r²SCAN single point with band energies, 2 runs (20 atoms, 48 k-points): 6 s (bands at 56 k-points) and 13 s (bands at 204 k-points) on 16 vCPUs (AMD EPYC).", "r²SCAN single point with band energies (20 atoms, 48 k-points, bands at 1 k-point): 7 s on 4 vCPUs (AMD EPYC).", "Together these used 12 vCPU-minutes."]}}